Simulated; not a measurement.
{"formula": "C14H12CdN8S2", "space_group": "P-1", "property": "band gap under pressure", "method": {"name": "r²SCAN+rVV10, from cells of slightly less and more volume with the shape and atoms relaxed, at 0 K", "program": "dft", "known_error": "In our tests of r²SCAN on nine mostly stiff crystals without moments, the gap's dE/d ln V was on average 1.0 eV from the measured one and its dE/dP 7 meV per GPa, though a soft crystal's error per GPa can be many times that."}, "notes": ["Its molecules, chains or layers are only weakly bound to one another, so the modulus, and any slope per GPa, is rough.", "The remaining notes are on the crystal's structure and ground state.", "The gap in r²SCAN+rVV10 is typically 20 to 30% too narrow, by our tests."], "caution": "Some of these results are doubtful; see the notes after them.", "structure": {"cell": {"a": 5.959, "b": 7.328, "c": 10.306, "alpha": 70.77, "beta": 81.74, "gamma": 84.43}, "sites": [["Cd", "1a", 0, 0, 0], ["C", "2i", 0.1018, 0.2002, 0.3646], ["C", "2i", 0.1175, 0.1133, 0.2612], ["C", "2i", 0.2196, 0.7328, 0.8048], ["C", "2i", 0.2319, 0.6452, 0.703], ["C", "2i", 0.2733, 0.2885, 0.5461], ["C", "2i", 0.2771, 0.162, 0.4589], ["C", "2i", 0.5009, 0.2249, 0.8837], ["N", "2i", 0.0433, 0.8532, 0.8223], ["N", "2i", 0.0735, 0.6778, 0.6187], ["N", "2i", 0.319, 0.1648, 0.9096], ["N", "2i", 0.4196, 0.0179, 0.4554], ["H", "2i", 0.1236, 0.2634, 0.6236], ["H", "2i", 0.2607, 0.016, 0.2471], ["H", "2i", 0.252, 0.4403, 0.4834], ["H", "2i", 0.35, 0.7057, 0.8732], ["H", "2i", 0.375, 0.5472, 0.6893], ["H", "2i", 0.4258, 0.2608, 0.5976], ["S", "2i", 0.2485, 0.6853, 0.1584]], "relaxed_in": "r²SCAN+rVV10", "starting_structure": "a measured one from the Crystallography Open Database"}, "values": {"gap_slope_with_pressure_meV_per_GPa": 18.3, "gap_slope_with_log_volume_eV": -0.28, "least_direct_gap_slope_with_log_volume_eV": -0.38, "hydrostatic_bulk_modulus_GPa": 15.5}, "ground_state": {"method": "r²SCAN+rVV10", "program": "dft", "energy_above_hull_meV_per_atom": 273, "band_gap_eV": 2.07, "magnetic_order": "none"}, "notes_on_the_results": {"notes": ["With 2% less and more volume (steps of 0.02 in ln V), and the shape and atoms relaxed, the pressure changes by +0.34 and −0.28 GPa, which is a bulk modulus of 15.5 GPa. Each 1% of volume changes a by 0.02%, b by 0.31% and c by 0.46%, and the angles too.", "The r²SCAN+rVV10 gap changes by +7 meV when squeezed and by −4 meV when stretched, so dE/d ln V is −0.28 eV and dE/dP is 18.3 meV per GPa.", "The least direct gap changes by +9 meV when squeezed and by −6 meV when stretched, so its dE/d ln V is −0.38 eV and its dE/dP is 24.9 meV per GPa.", "A slope of under 1 eV in the volume is within the method's error, so even its sign is unsure.", "The remaining notes are on the crystal's structure and ground state.", "Its volume ends 5% smaller than in the measured structure from which it began. The calculation leaves out thermal and zero-point expansion."]}, "run_times": {"this_property": ["r²SCAN+rVV10 relaxation in a fixed cell, 11 runs (37 atoms, 105 k-points): from 19 s (1 step) to 73 s (10 steps) on 16 vCPUs (AMD EPYC), summing to 9.1 min.", "r²SCAN+rVV10 single point with band energies, 3 runs (37 atoms, 24 k-points, bands at 79 k-points): 11 to 18 s each on 16 vCPUs (AMD EPYC), summing to 45 s.", "Together these used 2.6 vCPU-hours."]}}